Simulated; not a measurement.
{"formula": "Tb2Ti2O5S2", "space_group": "I4/mmm", "property": "point defect", "of": {"defect": "Mg on Tb's site"}, "method": {"name": "DD-RSH-CAM supercell at one k-point, with the atoms held where r²SCAN left them after a search in PBEsol, and corrected for its size", "program": "VASP 6.6.1, with our DFT code for the band gap and the permittivities, and pydefect 0.10.1 for the correction", "known_error": "Four deep acceptors' levels were 0.4 to 1.2 eV deeper than measured."}, "notes": ["Charges from +1 to −1 were calculated, in a supercell of 99 atoms whose images lie 11.3 Å apart. There, at one mean-value k-point, away from Γ, VASP relaxed eleven defect structures with PBEsol, and then, with r²SCAN, the best at each charge that the defect held. A relaxation stops, often at its first step in the second functional, once it is predicted to gain under 4 meV more in the first or 8 meV in the second, and that gain is counted. One that runs out of steps may have up to 50 meV left. The size correction (after Kumagai and Oba) uses a static permittivity of 24 to 42 by axis.", "A real Tb ion may take a hole itself, and turn tetravalent, so a state or level that has holes on other atoms may not be real.", "Only the nearest neighbours are listed, so longer bonds may be left out.", "The remaining notes are on the crystal's structure and ground state.", "Tb is calculated as trivalent, with its 4f electrons held in the core, so their moment and levels are left out. Its PAW file is pslibrary's, regenerated with an added f projector that was set by agreement with VASP.", "Tb's filled 4f level can really lie above the anions' bands, and narrow the gap greatly."], "structure": {"cell": {"a": 3.778, "c": 22.951}, "sites": [["Tb", "4e", 0, 0, 0.3339], ["Ti", "4e", 0, 0, 0.0783], ["O", "2a", 0, 0, 0], ["O", "8g", 0, 0.5, 0.099], ["S", "4e", 0, 0, 0.2046]], "relaxed_in": "r²SCAN", "starting_structure": "a measured one from the Crystallography Open Database"}, "values": {"host_band_gap_eV": 2.62, "stable_charges": [0, -1], "further_charges_may_be_stable": true, "transition_levels": [{"charges": "0/-1", "above_valence_band_eV": 0.26, "below_conduction_band_eV": 2.35}]}, "ground_state": {"method": "r²SCAN", "program": "our DFT code", "energy_above_hull_meV_per_atom": 0, "magnetic_order_without_4f_moments": "none"}, "notes_on_the_results": {"notes": ["VASP then ran DD-RSH-CAM on two of the defect's structures and on the perfect cell, with the atoms held. Those are the states that were stable in r²SCAN or might become so, and the hybrid hasn't tested any other charge. The valence-band top is the perfect cell's highest level, moved by r²SCAN's step from its k-point to the true top, and the gap of 2.6 eV is DD-RSH-CAM's by our DFT code. The 4f electrons of Tb are held in the core, so any band edge, level or trapping that they would bring is left out. DD-RSH-CAM's share of exact exchange falls from 100% at short range to 16% at long range, which is the inverse of the crystal's electronic permittivity, and is half way between at 0.4 Å. Where a band edge is made of d levels whose shell isn't full, DD-RSH-CAM's gap can be far too wide: by 1 to 3 eV in the monoxides from MnO to NiO (Liu et al., 2020, J. Phys.: Condens. Matter 32, 015502). In our tests it is 0.7 eV too wide in TiO₂, whose shell is empty, and in LiCoO₂, whose cobalt has no moment, it is 6.5 eV where HSE06 gives 4.2.", "As the Fermi level rises through the gap, the defect's charge goes from 0 to −1. (0/−1) lies 0.26 eV above the valence-band top and 2.35 eV below the conduction-band bottom. No positive state was found to be stable in the gap (but no starting structure put a second hole into the first one's distortion).", "Counting from the valence-band top, the study from r²SCAN's energies, in HSE06's gap of 1.9 eV, has (0/−1) at 0.21 eV. That puts (0/−1) 1.69 eV below HSE06's conduction-band bottom. That study's energy at a charge of 0 isn't plain r²SCAN's, whose self-interaction tends to spread a carrier. The trapped hole's energy is taken from its orbital, as calculated in the same structure without that carrier.", "At a charge of −1, it has 5 S at 2.48 to 2.58 Å and 4 O at 2.99 Å, where Tb had 4 O at 2.44 Å and 5 S at 2.81 to 2.97 Å, and lies 0.6 Å off the site. At a charge of 0, with one unpaired electron and 45% of the atoms' spin on one S, it has 4 O at 2.21 Å and 4 S at 2.90 Å, where Tb had 4 O at 2.44 Å and 5 S at 2.81 to 2.97 Å (of which 1 S is now 3.40 Å away), and lies 0.4 Å off the site.", "The remaining notes are on the crystal's structure and ground state.", "At its size, the gap in r²SCAN is typically 20 to 40% too narrow, by our tests, and can be under half the real one."]}, "run_times": {"this_property": ["Our DFT code, r²SCAN DFPT permittivity and Born charges with their ground state (11 atoms, 128 k-points, 512-point k-mesh for the field's response in a reduced basis, 1,536-point k-mesh for the sum of the electric susceptibility): 3.9 min on 16 vCPUs (AMD EPYC).", "Our DFT code, RPA@r²SCAN dielectric matrix at one q-point with its ground state (11 atoms, 9 k-points, 683 empty bands, 150 eV screening cutoff): 13 s on 16 vCPUs (AMD EPYC).", "Our DFT code, DD-RSH-CAM single point (11 atoms, 147 k-points): 59 s on 16 vCPUs (AMD EPYC).", "Our DFT code, DD-RSH-CAM's screened stand-in single point with band energies (11 atoms, 147 k-points, bands at 1 k-point): 1.9 min on 16 vCPUs (AMD EPYC).", "Our DFT code, r²SCAN single point (11 atoms, 72 k-points): 11 s on 4 vCPUs (AMD EPYC).", "Our DFT code, HSE06 single point with band energies (11 atoms, 147 k-points, bands at 1 k-point): 84 s on 16 vCPUs (AMD EPYC).", "Our DFT code, r²SCAN single point with band energies (11 atoms, 144 k-points, bands at 4 k-points): 11 s on 4 vCPUs (AMD EPYC).", "Our DFT code, r²SCAN DFPT Γ-point phonons, permittivity and Born charges with their ground state (11 atoms, 128 k-points, 512-point k-mesh for the field's response in a reduced basis, 1,536-point k-mesh for the sum of the electric susceptibility): 8.1 min on 16 vCPUs (AMD EPYC).", "pydefect, finite-size charge corrections, 20 runs: 2 to 5 s each on 4 vCPUs (AMD EPYC), summing to 57 s.", "Its runs, timed or not, include those on the perfect crystal, and the semilocal search for the defect's structures."]}}